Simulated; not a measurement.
{"formula": "In2HfF11", "space_group": "Ibam", "property": "phonon spectrum", "method": {"name": "harmonic phonons by finite displacements in r²SCAN", "program": "Our DFT code for the forces and phonopy 4.13 for the interpolation, with our own scripts for the force constants and sums", "known_error": "In our tests of r²SCAN, 11 of 136 crystals with a measured structure had an imaginary mode, and in 7 crystals whose lowest mode was at 20i to 73i cm⁻¹, VASP's lay within 9 cm⁻¹ of it."}, "notes": ["The force constants are from frozen waves at 5 distinct wavevectors, on a superlattice that is at least 15 Å across.", "The LO–TO splitting is from Born charges and ε∞ found by perturbation theory in our DFT code with PBEsol, on the crystal as relaxed in PBEsol, so the longitudinal modes and the highest frequency are less sure than the rest.", "The zone's boundary is listed only where a wave doubles the cell.", "The dispersion's lines are in the reciprocal axes of the conventional cell, and run from Γ up to the wave that doubles the primitive cell. A point with * is interpolated, which is least sure for the lowest branches, and can make a real mode imaginary. At ζ = 0 the longitudinal modes have their shift for that direction.", "A negative frequency is an imaginary one.", "Wavevectors q are in the reciprocal axes of the conventional cell.", "The values leave out spin–orbit coupling.", "The remaining notes are on the crystal's structure and ground state.", "Where the moments lie on non-metals, the gap in r²SCAN can be far narrower than a hybrid functional's.", "r²SCAN can choose the wrong magnetic order, or give one to a crystal that really has none."], "caution": "Some of these results are doubtful; see the notes after them.", "structure": {"cell": {"a": 7.791, "b": 9.784, "c": 10.275}, "sites": [["In", "8j", 0.1661, 0.305, 0], ["Hf", "4a", 0, 0, 0.25], ["F", "4d", 0.5, 0, 0], ["F", "8j", 0.1067, 0.6897, 0], ["F", "16k", 0.0973, 0.1662, 0.1457], ["F", "16k", 0.2078, 0.0728, 0.3638]], "relaxed_in": "r²SCAN", "starting_structure": "a calculated one from the Alexandria database"}, "values": {"has_imaginary_modes": true, "most_imaginary_frequency_cm-1": -50, "most_imaginary_at": "q = (0, 0, 1)", "highest_frequency_cm-1": 638, "optical_frequencies_at_gamma_cm-1": [-42, -11, 25, 46, 66, 73, 79, 84, 85, 86, 90, 94, 100, 108, 119, 121, 133, 135, 137, 153, 154, 157, 160, 169, 171, 171, 180, 187, 193, 195, 200, 202, 212, 212, 220, 226, 229, 238, 243, 247, 248, 257, 258, 266, 267, 268, 274, 281, 288, 295, 298, 300, 302, 304, 309, 314, 319, 332, 336, 343, 346, 397, 401, 421, 424, 443, 447, 451, 466, 473, 474, 484, 486, 490, 499, 504, 550, 566, 579, 603, 628], "frequencies_at_zone_boundary_cm-1": {"q = (0, 0, 1)": [-50, -32, -31, 63, 65, 67, 69, 79, 88, 89, 96, 102, 105, 107, 114, 117, 123, 129, 131, 136, 139, 140, 149, 155, 163, 167, 169, 173, 173, 176, 176, 177, 191, 193, 201, 206, 217, 217, 219, 226, 234, 238, 239, 245, 253, 254, 259, 264, 266, 276, 287, 287, 291, 295, 295, 300, 303, 312, 325, 330, 337, 338, 341, 350, 392, 403, 417, 417, 440, 444, 459, 459, 463, 468, 474, 489, 498, 505, 558, 570, 570, 587, 632, 638], "q = (1/2, 1/2, 0)": [-26, 38, 43, 54, 58, 64, 65, 67, 71, 87, 91, 97, 103, 104, 105, 114, 115, 118, 128, 129, 137, 140, 143, 149, 152, 157, 157, 166, 175, 179, 194, 195, 196, 197, 201, 210, 212, 218, 219, 222, 243, 244, 244, 248, 253, 259, 259, 266, 276, 278, 282, 291, 299, 304, 305, 307, 309, 315, 315, 322, 328, 331, 340, 362, 396, 408, 422, 429, 438, 450, 453, 456, 466, 473, 473, 476, 489, 490, 560, 569, 571, 596, 618, 632], "q = (0, 1/2, 1/2)": [-12, -12, 48, 48, 56, 56, 66, 66, 84, 84, 88, 88, 107, 107, 112, 112, 124, 124, 130, 130, 139, 139, 143, 143, 148, 148, 169, 169, 176, 176, 182, 182, 207, 207, 209, 209, 211, 211, 225, 225, 242, 242, 244, 244, 254, 254, 268, 268, 276, 276, 291, 291, 295, 295, 301, 301, 307, 307, 325, 325, 328, 328, 351, 351, 407, 407, 422, 422, 429, 429, 469, 469, 472, 472, 484, 484, 499, 499, 544, 544, 587, 587, 627, 627], "q = (1/2, 0, 1/2)": [32, 32, 43, 43, 59, 59, 78, 78, 82, 82, 89, 89, 100, 100, 109, 109, 120, 120, 125, 125, 138, 138, 142, 142, 150, 150, 158, 158, 185, 185, 187, 187, 202, 202, 205, 205, 210, 210, 230, 230, 238, 238, 253, 253, 262, 262, 264, 264, 270, 270, 281, 281, 291, 291, 304, 304, 318, 318, 322, 322, 332, 332, 344, 344, 401, 401, 432, 432, 447, 447, 459, 459, 465, 465, 474, 474, 487, 487, 558, 558, 591, 591, 626, 626]}, "dispersion_cm-1": {"(ζ, 0, 0)": {"ζ = 0": [-42, -11, 0, 0, 0, 25, 46, 66, 73, 79, 84, 85, 86, 90, 96, 100, 108, 119, 128, 133, 135, 137, 153, 154, 157, 160, 169, 171, 175, 180, 193, 195, 200, 202, 206, 212, 212, 220, 226, 229, 240, 243, 247, 257, 258, 263, 267, 268, 273, 274, 281, 288, 295, 300, 302, 304, 309, 314, 319, 319, 332, 336, 343, 347, 397, 401, 421, 424, 443, 447, 451, 466, 473, 474, 484, 486, 490, 504, 527, 566, 579, 597, 603, 628], "ζ = 1/2*": [-16, -11, 36, 50, 62, 67, 75, 80, 80, 81, 87, 88, 98, 99, 105, 109, 118, 124, 129, 133, 136, 143, 143, 150, 150, 150, 154, 156, 174, 178, 178, 194, 198, 203, 207, 209, 210, 213, 219, 231, 241, 243, 251, 255, 256, 257, 260, 270, 270, 271, 284, 286, 290, 295, 301, 308, 309, 318, 320, 323, 329, 338, 346, 346, 397, 405, 415, 441, 448, 449, 456, 460, 466, 469, 471, 475, 482, 484, 552, 562, 589, 596, 619, 634], "ζ = 1": [-50, -32, -31, 63, 65, 67, 69, 79, 88, 89, 96, 102, 105, 107, 114, 117, 123, 129, 131, 136, 139, 140, 149, 155, 163, 167, 169, 173, 173, 176, 176, 177, 191, 193, 201, 206, 217, 217, 219, 226, 234, 238, 239, 245, 253, 254, 259, 264, 266, 276, 287, 287, 291, 295, 295, 300, 303, 312, 325, 330, 337, 338, 341, 350, 392, 403, 417, 417, 440, 444, 459, 459, 463, 468, 474, 489, 498, 505, 558, 570, 570, 587, 632, 638]}, "(0, ζ, 0)": {"ζ = 0": [-42, -11, 0, 0, 0, 25, 46, 66, 79, 84, 85, 86, 88, 90, 94, 100, 108, 119, 121, 133, 135, 137, 154, 157, 157, 160, 169, 171, 171, 180, 187, 193, 196, 200, 202, 212, 220, 226, 229, 238, 243, 244, 248, 257, 258, 266, 267, 268, 274, 281, 285, 294, 295, 298, 302, 303, 304, 309, 314, 319, 336, 340, 343, 346, 397, 401, 421, 424, 445, 447, 451, 466, 473, 474, 484, 490, 499, 504, 523, 550, 566, 602, 603, 628], "ζ = 1/2*": [-31, -22, 41, 52, 54, 62, 69, 70, 72, 84, 92, 94, 102, 104, 112, 116, 118, 122, 131, 132, 135, 145, 145, 149, 150, 154, 155, 161, 168, 184, 191, 191, 196, 204, 206, 208, 210, 214, 221, 235, 236, 242, 245, 250, 250, 256, 263, 265, 280, 283, 287, 294, 295, 296, 299, 300, 310, 312, 317, 323, 329, 329, 346, 362, 397, 403, 418, 425, 430, 440, 465, 465, 469, 480, 480, 482, 500, 500, 532, 551, 582, 594, 619, 634], "ζ = 1": [-50, -32, -31, 63, 65, 67, 69, 79, 88, 89, 96, 102, 105, 107, 114, 117, 123, 129, 131, 136, 139, 140, 149, 155, 163, 167, 169, 173, 173, 176, 176, 177, 191, 193, 201, 206, 217, 217, 219, 226, 234, 238, 239, 245, 253, 254, 259, 264, 266, 276, 287, 287, 291, 295, 295, 300, 303, 312, 325, 330, 337, 338, 341, 350, 392, 403, 417, 417, 440, 444, 459, 459, 463, 468, 474, 489, 498, 505, 558, 570, 570, 587, 632, 638]}, "(0, 0, ζ)": {"ζ = 0": [-42, -11, 0, 0, 0, 26, 46, 66, 73, 79, 84, 86, 86, 90, 94, 100, 108, 119, 121, 133, 137, 148, 153, 154, 159, 160, 169, 171, 171, 180, 187, 193, 195, 200, 212, 212, 220, 222, 226, 238, 243, 247, 248, 254, 257, 258, 266, 267, 268, 274, 281, 288, 295, 298, 300, 302, 304, 309, 314, 319, 332, 336, 343, 346, 401, 401, 421, 424, 443, 447, 451, 466, 474, 484, 486, 490, 499, 504, 550, 566, 573, 579, 603, 628], "ζ = 1/2*": [-31, -14, 9, 49, 56, 66, 69, 74, 75, 79, 86, 89, 96, 103, 104, 106, 106, 110, 115, 133, 134, 143, 150, 153, 162, 163, 171, 172, 182, 186, 186, 189, 190, 193, 204, 211, 221, 222, 226, 227, 240, 240, 241, 251, 251, 258, 266, 269, 275, 275, 278, 280, 288, 292, 300, 302, 311, 314, 317, 329, 334, 336, 336, 349, 398, 407, 419, 429, 432, 444, 455, 457, 468, 475, 477, 495, 499, 504, 561, 562, 573, 584, 622, 630], "ζ = 1": [-50, -32, -31, 63, 65, 67, 69, 79, 88, 89, 96, 102, 105, 107, 114, 117, 123, 129, 131, 136, 139, 140, 149, 155, 163, 167, 169, 173, 173, 176, 176, 177, 191, 193, 201, 206, 217, 217, 219, 226, 234, 238, 239, 245, 253, 254, 259, 264, 266, 276, 287, 287, 291, 295, 295, 300, 303, 312, 325, 330, 337, 338, 341, 350, 392, 403, 417, 417, 440, 444, 459, 459, 463, 468, 474, 489, 498, 505, 558, 570, 570, 587, 632, 638]}}, "density_of_states": {"bin_width_cm-1": 40, "percent_of_modes": [2, 7, 10, 10, 9, 9, 11, 10, 6, 1, 5, 7, 4, 1, 3, 2], "percent_imaginary": 1.4}, "mean_frequency_cm-1": null, "zero_point_energy_meV_per_atom": null, "vibrational_entropy_J_per_K_mol_atoms": null, "isochoric_heat_capacity_J_per_K_mol_atoms": null}, "ground_state": {"method": "r²SCAN", "program": "our DFT code", "energy_above_hull_meV_per_atom": 83, "magnetic_order": "ferromagnetic", "kind_of_order_is_decided_in_this_method": false}, "notes_on_the_results": {"notes": ["There are imaginary modes at 4 of the 5 wavevectors that were calculated. The lowest calculated mode is 50i cm⁻¹ at the zone-boundary point q = (0, 0, 1). It has 98% of its kinetic energy on F. F moves furthest. So the crystal would distort at 0 K, unless zero-point motion prevents it. Heat can make such a structure stable, which harmonic phonons can't show.", "The optical frequencies at Γ are without the shift of the longitudinal modes, which takes none above the highest.", "The sums over the modes don't count as values, since they need every mode to be real. With every imaginary mode, which is 1.4% of all, taken as a real one of the same size, the sums over the zone give a mean frequency of 263 cm⁻¹, a zero-point energy of 49.0 meV per atom, and at 298 K an entropy of 26.6 and a heat capacity of 21.3 J/(K·mol of atoms). The lowest gap in the spectrum runs from 362 to 392 cm⁻¹.", "The forces are those of its calculated ferromagnetic order at 0 K.", "The remaining notes are on the crystal's structure and ground state.", "The magnetic order is undecided, since the lowest states are too close to rank with confidence."]}, "run_times": {"this_property": ["Our DFT code, r²SCAN single point, 108 runs (spin-polarised): from 23 s (28 atoms, 4×4×4 k-mesh) to 5.0 min (56 atoms, 32 k-points) on 16 vCPUs, summing to 2.7 h.", "Our DFT code, PBEsol single point (28 atoms, 3×3×3 k-mesh, spin-polarised): 21 s on 4 vCPUs (Intel Xeon).", "Our DFT code, PBEsol single point, 2 runs (28 atoms, spin-polarised): 27 s (128 k-points) and 28 s (96 k-points) on 16 vCPUs (Intel Xeon).", "Our DFT code, PBEsol relaxation (28 atoms, 45 k-points, spin-polarised, 5 steps): 16 s on 16 vCPUs (Intel Xeon).", "Our DFT code, PBEsol single point with band energies, 2 runs (28 atoms, 96 k-points, spin-polarised): 21 s (bands at 26 k-points) and 53 s (bands at 75 k-points) on 16 vCPUs.", "Our DFT code, PBEsol DFPT permittivity and Born charges with their ground state (28 atoms, 96 k-points, further k-points of its own for the field's response, spin-polarised): 4.1 min on 16 vCPUs (Intel Xeon).", "phonopy, phonon spectrum and thermal properties from given force constants (28 atoms): 11 s on 4 vCPUs (AMD EPYC).", "phonopy, phonon density of states from given force constants (28 atoms): 4 s on 4 vCPUs (AMD EPYC).", "phonopy, phonon dispersion from given force constants (28 atoms): 2 s on 4 vCPUs (AMD EPYC).", "Together these used 45 vCPU-hours."]}}